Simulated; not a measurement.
{"material": "amorphous Si₃₅Se₆₅", "family": "selector and phase-change alloys", "design": {"base": "Se", "second": "Si", "second_percent": 35, "third": null, "third_percent": 0, "fourth": null, "fourth_percent": 0}, "nominal_atomic_percent": {"Se": 65.0, "Si": 35.0}, "method": "One cell of this glass, which learned potentials quenched from the melt and DFT then relaxed. One cell's values scatter about the glass's. The melts were cooled under a load, which was chosen to bring six trial glasses near their measured densities. So fast a quench leaves more disorder than a real glass has, and the composition may really crystallise or unmix. VASP then calculated the cells in r²SCAN+rVV10 at one k-point, without spin. A cell counts as relaxed if no force is over 0.15 eV/Å. A learned potential proposes how the ions follow a strain or a field, and directions in which it slides are pinned. That can leave one cell's modulus a fifth too high. The moduli are Voigt's averages, an upper bound. Neighbours are counted within 0.4 Å of the sum of their covalent radii but not across four-membered rings, and their means are over the atoms. The mean bond length averages each kind of bond's median. The formation energy is from the elements' crystals and molecules, whose runs had their own cutoff and k-meshes, with no correction. The electrons' responses are plain r²SCAN's. The spectrum is of independent electrons on a finer mesh, with the empty bands raised by HSE06's shift. Tauc's line is fitted where α is 100,000 to 400,000 per cm. The index is at 1550 nm, from that spectrum alone. The index leaves out the defects' absorption, below the Tauc gap or under 0.25 eV in r²SCAN. A nearly gapless cell's index can be a fifth from the others'.", "check_against_measurements": {"summary": "Against measurements on chalcogenide films and glasses, this method's mean error, and its root-mean-square error in a change, were: density 3% low and 4% (32 cases, and 1 with no value); Young's modulus 14% low and 20% (32 cases); index 7% high and 11% (18 cases); dielectric constant κ 4% high and 24% (8 cases, and 2 with no value); Tauc gap 22% low and 29% (27 cases). Over amorphous materials of all sorts, they were 1% high and 2% for 50 bond lengths, and 1% high and 13% for 53 coordination numbers. Between like materials the Tauc gap did no better than predicting no change. There were too few cases to judge dielectric constant κ. No formation energy or thermal conductivity was compared.", "properties": {"density": {"bar": "met", "least_change_taken_as_resolved": "10%"}, "Young's modulus": {"bar": "missed, with an error in a change of 20%, against a bar of 13% and 44% for predicting no change", "least_change_taken_as_resolved": "22%"}, "refractive index": {"bar": "missed, with an error in a change of 11%, against a bar of 3.5% and 22% for predicting no change", "least_change_taken_as_resolved": "13%"}, "mean bond length": {"bar": "missed, with an error in a change of 2.7% among films, against a bar of 2% and 22% for predicting no change", "least_change_taken_as_resolved": "4%"}, "mean coordination number": {"bar": "missed, with an error in a change of 13% (15% among films), against a bar of 10% and 69% for predicting no change", "least_change_taken_as_resolved": "17%"}}, "failed": {"Tauc gap, between like materials": "an error in a change of 29%, against a bar of 9% and 24% for predicting no change"}}, "atoms_in_the_cell": {"Se": 65, "Si": 35}, "density_g_per_cm3": 3.212, "mean_coordination": 2.68, "mean_bond_length_angstrom": 2.297, "formation_energy_ev_per_atom": -0.349, "failures": ["It gave no elastic constants. The learned potential, which proposes the ions' moves, kept sliding into other minima."], "structure_from_the_learned_potential": {"cubic_cell_side_angstrom": 14.574, "positions_angstrom": {"Se": [[12.604, 13.27, 4.13], [3.149, 4.754, 2.411], [4.592, 0.055, 12.181], [0.656, 10.989, 2.896], [7.454, 1.225, 14.459], [13.533, 9.371, 6.302], [8.443, 5.403, 7.185], [4.564, 8.702, 7.534], [10.006, 10.148, 0.481], [13.417, 9.922, 13.892], [9.484, 13.139, 6.377], [11.407, 6.564, 5.093], [3.106, 2.191, 5.17], [9.609, 3.425, 4.512], [2.754, 3.377, 11.278], [11.853, 10.658, 7.351], [3.91, 11.271, 0.718], [1.08, 1.646, 2.097], [0.075, 9.709, 9.988], [1.181, 12.59, 6.111], [12.682, 8.179, 2.33], [4.943, 1.679, 9.155], [6.434, 3.521, 12.049], [14.041, 4.755, 0.581], [4.73, 7.809, 2.545], [13.602, 13.048, 9.698], [11.02, 1.629, 10.213], [10.9, 4.001, 13.093], [9.143, 13.215, 2.624], [4.32, 14.017, 6.734], [8.496, 13.843, 11.133], [6.342, 1.195, 3.051], [11.735, 3.519, 7.474], [2.897, 12.199, 9.498], [1.359, 7.7, 4.266], [7.007, 10.139, 2.734], [14.425, 6.087, 7.361], [3.282, 13.669, 3.115], [1.18, 0.895, 8.525], [2.389, 4.272, 7.934], [4.061, 6.006, 13.727], [2.864, 7.22, 10.436], [5.621, 5.398, 9.234], [1.27, 12.383, 12.626], [6.74, 2.002, 6.489], [8.18, 9.322, 6.645], [7.214, 4.928, 0.804], [11.041, 10.849, 10.893], [4.343, 10.707, 4.968], [11.938, 2.239, 1.821], [6.62, 11.949, 8.253], [7.383, 7.161, 14.56], [4.756, 9.651, 13.725], [13.735, 4.343, 10.503], [6.628, 8.822, 10.338], [10.414, 10.287, 4.162], [11.447, 7.087, 8.818], [10.499, 14.412, 13.966], [13.64, 13.5, 0.664], [4.111, 2.527, 0.255], [1.456, 7.882, 0.765], [7.236, 12.129, 14.067], [13.612, 1.74, 12.961], [14.445, 4.069, 4.301], [5.966, 4.608, 4.33]], "Si": [[5.507, 12.986, 0.761], [7.684, 3.901, 5.652], [1.871, 3.248, 3.54], [5.358, 2.452, 4.721], [4.941, 7.57, 9.449], [12.258, 2.944, 11.583], [10.636, 14.466, 11.678], [6.343, 11.695, 4.325], [5.488, 4.219, 14.048], [10.455, 12.55, 4.383], [7.762, 11.568, 6.288], [0.299, 8.759, 2.53], [5.608, 13.585, 3.031], [2.365, 13.609, 7.778], [8.319, 14.019, 13.406], [5.18, 7.689, 0.308], [12.745, 10.82, 9.416], [13.696, 12.129, 13.418], [13.23, 11.939, 2.306], [5.266, 0.579, 14.309], [12.761, 5.19, 8.627], [12.558, 3.207, 14.427], [10.392, 4.806, 6.136], [2.797, 2.373, 9.074], [12.614, 7.362, 6.849], [13.974, 3.181, 2.252], [3.442, 5.165, 9.733], [9.09, 10.939, 2.414], [6.529, 9.682, 8.197], [0.894, 11.794, 10.495], [4.8, 2.141, 11.377], [2.607, 6.968, 2.506], [3.267, 12.696, 5.165], [12.19, 12.715, 11.634], [12.161, 10.113, 1.239]]}}, "structure_relaxed_by_dft": {"cubic_cell_side_angstrom": 14.677, "positions_angstrom": {"Se": [[12.698, 13.308, 4.204], [3.176, 4.749, 2.446], [4.631, 0.052, 12.278], [0.673, 11.022, 2.912], [7.538, 1.268, 14.527], [13.677, 9.35, 6.05], [8.505, 5.509, 7.175], [4.586, 8.789, 7.603], [10.076, 10.193, 0.557], [13.49, 10.033, 14.064], [9.514, 13.287, 6.358], [11.545, 6.527, 5.07], [3.126, 2.292, 5.277], [9.644, 3.462, 4.555], [2.772, 3.373, 11.326], [11.772, 10.85, 7.555], [3.904, 11.551, 0.579], [1.097, 1.648, 2.213], [0.085, 9.918, 9.899], [1.24, 12.596, 6.247], [12.769, 8.226, 2.361], [4.931, 1.64, 9.213], [6.444, 3.497, 12.108], [14.197, 4.739, 0.585], [4.789, 7.777, 2.384], [13.702, 13.246, 9.865], [11.039, 1.593, 10.376], [11.044, 4.034, 13.199], [9.229, 13.295, 2.639], [4.346, 14.126, 6.836], [8.627, 13.818, 11.322], [6.312, 1.247, 3.104], [11.726, 3.552, 7.552], [2.903, 12.454, 9.697], [1.425, 7.728, 4.285], [7.008, 10.294, 2.723], [14.535, 6.05, 7.369], [3.253, 13.83, 3.257], [1.187, 0.968, 8.456], [2.411, 4.342, 8.042], [4.009, 5.863, 13.789], [2.94, 7.303, 10.521], [5.668, 5.455, 9.339], [1.29, 12.389, 12.767], [6.746, 2.108, 6.572], [8.176, 9.473, 6.58], [7.173, 4.789, 0.806], [11.254, 10.925, 11.149], [4.397, 10.813, 5.004], [12.069, 2.253, 1.819], [6.681, 12.061, 8.284], [7.393, 6.965, 14.548], [4.96, 9.485, 13.637], [13.782, 4.321, 10.497], [6.749, 8.89, 10.319], [10.475, 10.358, 4.205], [11.603, 7.192, 8.747], [10.584, 14.514, 14.148], [13.741, 13.586, 0.758], [4.122, 2.455, 0.274], [1.433, 7.892, 0.785], [7.261, 12.263, 14.259], [13.725, 1.752, 13.021], [14.549, 4.126, 4.33], [6.009, 4.672, 4.348]], "Si": [[5.463, 13.128, 0.785], [7.72, 3.977, 5.686], [1.89, 3.291, 3.617], [5.375, 2.523, 4.783], [5.01, 7.652, 9.511], [12.344, 2.945, 11.648], [10.734, 14.529, 11.862], [6.361, 11.844, 4.333], [5.461, 4.134, 14.123], [10.527, 12.624, 4.411], [7.787, 11.734, 6.288], [0.305, 8.774, 2.581], [5.571, 13.738, 3.061], [2.384, 13.725, 7.877], [8.4, 14.098, 13.589], [5.207, 7.612, 0.113], [12.772, 10.997, 9.444], [13.831, 12.236, 13.593], [13.339, 11.993, 2.379], [5.355, 0.585, 14.403], [12.824, 5.244, 8.623], [12.698, 3.212, 14.519], [10.467, 4.86, 6.156], [2.796, 2.406, 9.133], [12.826, 7.457, 6.757], [14.101, 3.2, 2.287], [3.486, 5.227, 9.843], [9.134, 11.011, 2.469], [6.576, 9.788, 8.197], [0.86, 11.944, 10.591], [4.823, 2.118, 11.433], [2.655, 6.989, 2.491], [3.308, 12.799, 5.266], [12.344, 12.829, 11.794], [12.24, 10.177, 1.31]]}}, "run_times": ["melt and quench on a learned NEP in LAMMPS, and an anneal on PET-MAD-S 1.6, 6 runs (100 atoms): 746 to 1,055 s each on 4 vCPUs (AMD EPYC, Intel Xeon).", "r²SCAN+rVV10 relaxation in VASP, 6 runs (100 atoms): 335 to 8,441 s each on 16 vCPUs (AMD EPYC, Intel Xeon).", "r²SCAN response to a field in VASP, 4 runs (100 atoms): 1,998 to 2,507 s each on 16 vCPUs (AMD EPYC).", "r²SCAN+rVV10 force constants in VASP, 4 runs (100 atoms): 446 to 865 s each on 16 vCPUs (AMD EPYC, Intel Xeon).", "r²SCAN+rVV10 elastic constants in VASP, 5 runs (100 atoms): 780 to 1,644 s each on 16 vCPUs (AMD EPYC, Intel Xeon).", "HSE06 levels in VASP, 4 runs (100 atoms): 145 to 185 s each on 16 vCPUs (AMD EPYC, Intel Xeon).", "r²SCAN optical spectrum in VASP, 4 runs (100 atoms): 551 to 667 s each on 16 vCPUs (AMD EPYC).", "r²SCAN+rVV10 elastic constants in VASP, with no result: 1,610 s on 16 vCPUs (AMD EPYC)."]}